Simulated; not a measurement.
{"formula": "Y2OSeF2", "space_group": "P6_3/m", "property": "relaxed structure and formation energy", "method": {"name": "r²SCAN", "program": "dft", "known_error": "On oxides and halides in our tests, it missed measured formation enthalpies by 0.07 eV per atom and volumes by 1% on average. Its competing phases and elements may have used any of our builds. Put on one zero, their energies agreed within 0.13 meV per atom in nine of ten, but about one magnetic run in fifty ended in another state."}, "notes": ["A learned potential took the relaxation's first steps, and DFT finished it. No distortion of lower symmetry was looked for, except any that an order of spins or orbitals brings, so the crystal may be unstable against one.", "The hull is built from a list of measured and predicted phases of these elements, in the same method. Most of those were relaxed by a learned potential and then loosely by DFT, which in a few left the potential's cell as it was.", "In our tests the cohesive energies of 22 transition metals missed by 0.4 eV per atom on average, and a compound carries its elements' errors in proportion.", "A label such as Y1 counts that element's sites, in the structure's order.", "Our list of phases has no other structure of this formula, so none was compared.", "The gap in r²SCAN is typically 20 to 30% too narrow, by our tests."], "structure": {"cell": {"a": 13.343, "c": 3.725}, "sites": [["Y", "6h", 0.055, 0.289, 0.25], ["Y", "6h", 0.1166, 0.6026, 0.25], ["O", "6h", 0.4268, 0.0145, 0.25], ["Se", "6h", 0.4874, 0.2811, 0.25], ["F", "6h", 0.0664, 0.752, 0.25], ["F", "6h", 0.2078, 0.1064, 0.25]], "relaxed_in": "r²SCAN", "before_relaxation": {"source": "a guess, made by putting other elements into another crystal's structure, and relaxing or resizing it with learned potentials", "space_group": "P6_3/m", "cell": {"a": 13.361, "c": 3.732}, "sites": [["Y", "6h", 0.0558, 0.29, 0.25], ["Y", "6h", 0.1165, 0.6018, 0.25], ["O", "6h", 0.4273, 0.0148, 0.25], ["Se", "6h", 0.4879, 0.2812, 0.25], ["F", "6h", 0.0658, 0.751, 0.25], ["F", "6h", 0.2075, 0.1057, 0.25]]}}, "values": {"formation_energy_eV_per_atom": -3.727, "energy_above_hull_meV_per_atom": 0, "cohesive_energy_eV_per_atom": 6.29, "band_gap_eV": 3.35, "gap_is_direct": false, "least_direct_gap_eV": 3.37, "density_g_per_cm3": 5.39, "volume_Å3_per_atom": 15.95, "magnetic_order": "none", "dimensions_of_bonding": 3, "is_polar": false, "nearest_neighbours_Å": {"Y–O": 2.25, "Y–F": 2.35, "Y–Se": 3.02}, "neighbours": {"Y1": "1 O at 2.26 Å, 6 F (3 at 2.35, 2 at 2.39 and 1 at 2.42 Å) and 2 Se at 3.03 Å", "Y2": "3 O (1 at 2.25 and 2 at 2.26 Å), 1 F at 2.40 Å and 4 Se (2 at 3.02 and 2 at 3.03 Å) [1 more Se at 3.85 Å]", "O": "4 Y (1 at 2.25 and 3 at 2.26 Å)", "Se": "6 Y (2 at 3.02 and 4 at 3.03 Å)", "F1": "4 Y (2 at 2.35, 1 at 2.40 and 1 at 2.42 Å)", "F2": "3 Y (1 at 2.35 and 2 at 2.39 Å)"}, "shortest_distances_of_other_pairs_Å": {"Y–Y": 3.48}, "lowest_mixture_of_other_formulas": [{"formula": "YF3", "space_group": "Pnma", "share_of_atoms": 0.444, "formation_energy_eV_per_atom": -4.486, "structure_is_from": "the Materials Project"}, {"formula": "Y2O2Se", "space_group": "P-3m1", "share_of_atoms": 0.417, "formation_energy_eV_per_atom": -3.421, "structure_is_from": "the Materials Project"}, {"formula": "Y2Se3", "space_group": "Fddd", "share_of_atoms": 0.139, "formation_energy_eV_per_atom": -2.198, "structure_is_from": "the Materials Project"}], "energy_above_that_mixture_meV_per_atom": -3}, "notes_on_the_results": {"notes": ["Through its 1 O, 2 Se and 6 F, Y1 shares faces with 4 Y, edges with 6 Y, and corners with 4 Y. Through its 3 O, 4 Se and 1 F, Y2 shares faces with 4 Y, edges with 6 Y, and corners with 8 Y.", "The formation energy is relative to hcp Y (ferromagnetic in r²SCAN, unlike the real metal; the moments lower that metal by about 40 meV per Y atom), O₂ molecules, trigonal Se and F₂ molecules.", "The relaxed crystal is itself among the listed phases, one built by analogy with a form of Sm₂OSeF₂.", "No moments survive from a start with parallel spins.", "The band gap is indirect, from a point near k = (0.35, 0, 0) to Γ. At their nearest, the two edges' k-points lie 0.19 Å⁻¹ apart. The least direct gap lies at Γ. Here k is in the reciprocal axes of the conventional cell."]}, "run_times": {"relaxation_and_ground_state": ["The learned potential PET-MAD, first guess at the structure, which DFT may not use (36 atoms): 13 s on 4 vCPUs (AMD EPYC).", "r²SCAN single point, 2 runs (36 atoms): 15 s (24 k-points, spin-polarised) and 15 s (90 k-points) on 16 vCPUs (AMD EPYC).", "r²SCAN relaxation (36 atoms, 24 k-points, 5 steps): 15 s on 16 vCPUs (AMD EPYC).", "r²SCAN single point with band energies, 2 runs (36 atoms, 24 k-points): 15 s (bands at 23 k-points) and 26 s (bands at 41 k-points) on 16 vCPUs (AMD EPYC).", "Together these used 24 vCPU-minutes."]}}